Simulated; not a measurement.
{"formula": "Pt4Ag", "space_group": "I4/mmm", "property": "optical response and colour of a metal", "method": {"name": "r²SCAN", "program": "dft", "known_error": "In our tests on 21 metals, its reflectance near 633 nm missed the measured one by 4 percentage points in the median, but by 19 to 28 in copper, TiN and AuAl₂, and in an earlier test by 38 in VN."}, "notes": ["The spectrum is that of independent particles, without local fields or spin–orbit coupling. The free electrons' damping isn't calculated, but taken as 0.1 eV. The transitions between bands are smeared by 0.1 eV, and their lifetimes, which would smooth peaks and dips, are left out.", "A reflectance is a flat surface's at normal incidence, and the colour is that of its mirror reflection in daylight. They and ε are means over polarisations. The film is free-standing and has that mean ε, and the sunlight is AM1.5G. The sphere is far smaller than the wavelength, and a value for a range is a mean over photon energy.", "r²SCAN puts the filled d bands of Ag too high, so any transitions from them begin too low, in a true metal by some tenths of an eV. These are the figures of the magnetic order that is given, and can change much with that order. The plasma energy and colour can be far off if the moments are false.", "The lowest plasmon is taken as the first energy at which ε₁ rises through zero with an ε₂ under 2, or under 5 if that zero is sharp."], "caution": "The crystal's structure or ground state is in some doubt; see the notes after the results.", "values": {"unscreened_plasma_energy_of_free_electrons_eV": 6.12, "least_unscreened_plasma_energy_over_polarisations_eV": 4.87, "polarisation_of_plasmon_and_onset": "across c", "lowest_plasmon_eV": null, "interband_onset_eV": null, "reflectance_percent": {"450 nm": 64, "550 nm": 73, "633 nm": 73, "650 nm": 74}, "permittivity_at_633_nm": {"ε1": -18, "ε2": 22}, "interband_ε2": {"0.5 eV": 136, "0.75 eV": 79, "1 eV": 57, "1.25 eV": 40, "1.5 eV": 33, "2 eV": 21, "3 eV": 12, "5 eV": 4.6}, "plasmonic_quality_−ε1/ε2_at_633_nm": 0.82, "colour_CIELAB": {"L*": 88, "a*": -2, "b*": 6, "C*": 6}, "sunlight_absorbed_by_an_opaque_piece_percent": 25, "daylight_through_a_10_nm_film_percent": 20, "width_of_hyperbolic_range_eV": 0.0, "absorption_of_a_small_sphere_in_water_um2_per_um3": {"400 to 700 nm": 14, "700 to 1350 nm": 2.5}, "mean_interband_ε2_from_800_to_2500_nm": 63}, "structure": {"cell": {"a": 2.774, "c": 20.331}, "sites": [["Pt", "4e", 0, 0, 0.2014], ["Pt", "4e", 0, 0, 0.3958], ["Ag", "2a", 0, 0, 0]], "relaxed_in": "r²SCAN", "starting_structure": "a calculated one from the Alexandria database"}, "ground_state": {"method": "r²SCAN", "program": "dft", "energy_above_hull_meV_per_atom": 39, "magnetic_order": "ferromagnetic", "kind_of_order_is_decided_in_this_method": false}, "notes_on_the_results": {"notes": ["The free electrons' plasma energy is 6.12 eV (6.7 across c and 4.9 along c). The plasmon is given for light polarised across c, where the crystal conducts best. That polarisation's ε₁ first rises through zero at 5.99 eV, but with an ε₂ of 3.6 that is too damped to count as a plasmon. With such a loss a zero counts only if its width is under a fifth of its energy, and this one's width is 3.16 eV. That polarisation has no plasmon up to 24 eV.", "For light polarised across c, the ε₂ of the transitions between bands is already over 1 at 0.3 eV, the lowest energy that is looked at, so no onset is given.", "At 633 nm, depending on the polarisation, it reflects 76% across c and 68% along c, a contrast of 8 points.", "The absorption of a small sphere of it in water has no strong, clear peak between 0.5 and 5 eV, but rises to 106 μm² per μm³ by 5 eV. The sphere's plasmon needs ε₁ near −3.5 and a small ε₂.", "From 6.00 eV to 6.24 eV, ε₁ is negative for one polarisation and positive for another. But to count as hyperbolic it has to be larger in size than ε₂ in both, and no such range is 0.05 eV wide. Within that stretch it comes nearest at 6.11 eV, where ε is 0.29 + 3.6i across c and −0.29 + 3.7i along c.", "The remaining notes are on the crystal's structure and ground state.", "Another structure of this formula, one from the Materials Project in space group R-3m, lies 15 meV per atom below the crystal.", "The magnetic order is undecided, since the lowest states are too close to rank with confidence. DFT often gives a metal weak moments that the real one lacks, so this one's may not be real.", "The moments vanish in a run with spin–orbit coupling, so the magnetic order that is given may exist only without it."]}, "run_times": {"this_property": ["r²SCAN single point with independent-particle optics (5 atoms, 1,600 k-points, 95 bands, k·p interpolation between the k-points, spin-polarised): 4.8 min on 4 vCPUs (Intel Xeon)."]}}